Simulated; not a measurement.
{"formula": "Ca2AgZn", "space_group": "Amm2", "property": "optical response and colour of a metal", "method": {"name": "r²SCAN", "program": "dft", "known_error": "In our tests on 21 metals, its reflectance near 633 nm missed the measured one by 4 percentage points in the median, but by 19 to 28 in copper, TiN and AuAl₂, and in an earlier test by 38 in VN."}, "notes": ["The spectrum is that of independent particles, without local fields or spin–orbit coupling. The free electrons' damping isn't calculated, but taken as 0.1 eV. The transitions between bands are smeared by 0.1 eV, and their lifetimes, which would smooth peaks and dips, are left out.", "A reflectance is a flat surface's at normal incidence, and the colour is that of its mirror reflection in daylight. They and ε are means over polarisations. The film is free-standing and has that mean ε, and the sunlight is AM1.5G. The sphere is far smaller than the wavelength, and a value for a range is a mean over photon energy.", "r²SCAN puts the filled d bands of Ag too high, so any transitions from them begin too low, in a true metal by some tenths of an eV.", "The lowest plasmon is taken as the first energy at which ε₁ rises through zero with an ε₂ under 2, or under 5 if that zero is sharp. The strongest peak of energy loss can lie far higher."], "structure": {"cell": {"a": 4.481, "b": 4.196, "c": 11.301}, "sites": [["Ca", "2a", 0, 0, 0], ["Ca", "2b", 0.5, 0, 0.2881], ["Ag", "2a", 0, 0, 0.7096], ["Zn", "2b", 0.5, 0, 0.577]], "relaxed_in": "r²SCAN", "starting_structure": "a calculated one, made by putting other elements into a structure from the Materials Project or the Crystallography Open Database and relaxing it with the learned potential PET-OMat"}, "values": {"unscreened_plasma_energy_of_free_electrons_eV": 4.76, "least_unscreened_plasma_energy_over_polarisations_eV": 3.96, "polarisation_of_plasmon_and_onset": "along a", "lowest_plasmon_eV": 4.03, "interband_onset_eV": null, "width_of_clear_window_above_plasmon_eV": 0.0, "reflectance_percent": {"450 nm": 66, "550 nm": 71, "633 nm": 71, "650 nm": 72}, "permittivity_at_633_nm": {"ε1": -10, "ε2": 8.4}, "interband_ε2": {"0.5 eV": 81, "0.75 eV": 42, "1 eV": 22, "1.25 eV": 19, "1.5 eV": 13, "2 eV": 8.1, "3 eV": 3.3, "5 eV": 2.5}, "plasmonic_quality_−ε1/ε2_at_633_nm": 1.2, "colour_CIELAB": {"L*": 87, "a*": -1, "b*": 4, "C*": 4}, "sunlight_absorbed_by_an_opaque_piece_percent": 25, "daylight_through_a_10_nm_film_percent": 45, "width_of_hyperbolic_range_eV": 0.0, "absorption_of_a_small_sphere_in_water_um2_per_um3": {"400 to 700 nm": 39, "700 to 1350 nm": 4.5}, "mean_interband_ε2_from_800_to_2500_nm": 32}, "ground_state": {"method": "r²SCAN", "program": "dft", "energy_above_hull_meV_per_atom": 10, "magnetic_order": "none"}, "notes_on_the_results": {"notes": ["The free electrons' plasma energy is 4.76 eV (5.6 along a, 4.6 along b and 4.0 along c). The plasmon is given for light polarised along a, where the crystal conducts best. With the transitions between bands, the lowest plasmon lies at 4.03 eV, where that polarisation's ε₁ rises through zero and ε₂, with the free electrons' part, is 1.8. By axis, the lowest plasmons are: 4.03 eV along a, 4.09 eV along b and 4.64 eV along c.", "Up to 8 eV, the mean ε₂ of the transitions between bands has a local peak of 4.0 at 5.7 eV. For light polarised along a, the ε₂ of the transitions between bands is already over 1 at 0.3 eV, the lowest energy that is looked at, so no onset is given. It is over 1 at the plasmon, so no clear window, in which it would stay under 1, opens there.", "At 633 nm, by axis, ε is −12 + 7.0i along a, −8.1 + 8.7i along b and −11 + 9.5i along c. Depending on the polarisation, it reflects 78% along a, 65% along b and 70% along c, a contrast of 13 points.", "Between 0.5 and 5 eV, a small sphere of it in water absorbs with its most prominent peak at 3.38 eV, where its cross-section for each volume is 183 μm² per μm³ and ε is −3.1 + 1.5i for the polarisation that absorbs most. The sphere's plasmon needs ε₁ near −3.5 and a small ε₂.", "From 4.03 eV to 4.70 eV, ε₁ is negative for one polarisation and positive for another, and that is the widest of several such stretches. But to count as hyperbolic it has to be larger in size than ε₂ in both, and no such range is 0.05 eV wide. Within that stretch it comes nearest at 4.39 eV, where ε is −0.14 + 3.0i along a, 0.61 + 2.0i along b and −0.55 + 1.9i along c."]}, "run_times": {"this_property": ["r²SCAN single point with independent-particle optics (4 atoms, 576 k-points, 40 empty bands): 7.7 min on 4 vCPUs (AMD EPYC)."]}}